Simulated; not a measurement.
{"formula": "Ta6Co16Si7", "space_group": "Fm-3m", "property": "orbital make-up of the electronic states", "method": {"name": "r²SCAN, with Löwdin's projections of the states", "program": "our DFT code", "known_error": "In our tests on 61 crystals, our DFT code and VASP agreed within 0.05 eV on a centre and 1 point on a share nine times in ten, but another choice of orbitals often changes a share by 10 to 60% of itself, and typically moves a centre by 0.1 eV, or by 0.3 for an early metal's d and 0.7 for a metal's p."}, "notes": ["Our DFT code projects the states on free atoms' orbitals, made orthogonal by Löwdin's method, and our own script averages over energy, so counts and shares are approximate.", "A shell's centre is the mean energy of the middle 80% of its filled states, over all its element's atoms, and its marks are the means around their 10% and 90% points. Its count includes its share of the bonds, so a formally empty shell has one too.", "Energies are from the Fermi level, and states are counted down to −12 eV, or −17 for Ta 5d and Si 3p. A shell may have gaps between its marks, so its centre is a mean and needn't be a level. Weight in a distant band can pull a mark far out, and the centre too.", "Densities of states are of both spins, and are converged to about 5%, except beside narrow peaks and in dips. Those at the Fermi level are averaged over about 0.1 eV, so beside a steep edge they take in its tail.", "The rest of the states lies in shells that aren't named, such as most elements' outer s, or in no orbital, as between the atoms. Most metals' empty p shells aren't projected on, so their neighbours' counts and shares take in part of that weight.", "These states are calculated without spin–orbit coupling, which would split Ta 5d.", "The remaining notes are on the crystal's structure and ground state.", "r²SCAN can give a metal moments that are too large, or that the real one lacks, and can choose the wrong order."], "caution": "The crystal's structure or ground state is in some doubt; see the notes after the results.", "values": {"filled_shells": {"Ta 5d": {"electrons_per_atom": 4.0, "centre_eV": -2.9, "lower_mark_eV": -6.3, "upper_mark_eV": -0.8}, "Co 3d": {"electrons_per_atom": 7.9, "centre_eV": -2.43, "lower_mark_eV": -4.7, "upper_mark_eV": -0.8}, "Si 3p": {"electrons_per_atom": 3.1, "centre_eV": -4.78, "lower_mark_eV": -7.0, "upper_mark_eV": -1.6}}, "states_at_the_fermi_level_per_eV_per_atom": 0.7, "mean_states_per_eV_per_atom_in_ranges_from_the_fermi_level": {"−1.5 to 0 eV": 1.02, "−0.3 to 0 eV": 0.56, "0 to 0.3 eV": 0.3, "0 to 1.5 eV": 0.69}, "shares_at_the_fermi_level_percent": {"Co 3d": 62, "Ta 5d": 20, "Si 3p": 7, "the rest": 11}, "states_at_the_fermi_level_per_eV_per_atom_of_its_element": {"Ta 5d": 0.7, "Co 3d": 0.79, "Si 3p": 0.21}}, "structure": {"cell": {"a": 11.122}, "sites": [["Ta", "24e", 0.2968, 0, 0], ["Co", "32f", 0.1183, 0.1183, 0.1183], ["Co", "32f", 0.3295, 0.3295, 0.3295], ["Si", "4a", 0, 0, 0], ["Si", "24d", 0, 0.25, 0.25]], "relaxed_in": "r²SCAN", "starting_structure": "a calculated one from the Materials Project"}, "ground_state": {"method": "r²SCAN", "program": "our DFT code", "energy_above_hull_meV_per_atom": 0, "magnetic_order": "antiferromagnetic", "kind_of_order_is_decided_in_this_method": false}, "notes_on_the_results": {"notes": ["Within 1.5 eV of the Fermi level the density of states, per eV and atom and averaged over about 0.1 eV, is highest (1.53) at −0.90 eV. Within 1.5 eV of the Fermi level it is lowest (0.17) at +0.20 eV.", "The remaining notes are on the crystal's structure and ground state.", "The magnetic order is undecided, since the lowest states are too close to rank with confidence."]}, "run_times": {"this_property": ["Our DFT code, r²SCAN single point with density of states (29 atoms, 6×6×6 k-mesh, 10×10×10 k-mesh for the density of states, spin-polarised): 3.0 min on 16 vCPUs (AMD EPYC)."]}}